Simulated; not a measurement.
{"formula": "ZrNi2Si2", "space_group": "I4/mmm", "property": "vacancy", "of": {"defect": "Zr vacancy", "charge": 0}, "method": {"name": "r²SCAN supercell, relaxed in a fixed cell", "program": "dft", "known_error": "In 25 pure metals the vacancy's energy was 0.3 eV from the measured one on average and up to 1.1 eV off; no alloy or metallic compound was checked, and of magnetic compounds only two oxides, whose O vacancies were 0.3 and 0.9 eV too high."}, "notes": ["It is in a supercell of 60 atoms that repeats every 9.6 Å.", "In the compound the chemical potential of Zr is at most its element's, and wherever it is lower, the vacancy costs less by as much."], "structure": {"cell": {"a": 3.752, "c": 9.636}, "sites": [["Zr", "2a", 0, 0, 0], ["Ni", "4d", 0, 0.5, 0.25], ["Si", "4e", 0, 0, 0.3792]], "relaxed_in": "r²SCAN", "starting_structure": "a measured one from the Crystallography Open Database"}, "values": {"formation_energy_with_its_atom_put_in_its_element_eV": 4.46, "the_same_with_no_atom_moved_eV": 4.52, "element_as": "ω-Zr (space group P6/mmm, lower in r²SCAN than its usual form)", "change_of_net_moment_muB": 0.0}, "ground_state": {"method": "r²SCAN", "program": "dft", "energy_above_hull_meV_per_atom": 0, "magnetic_order": "none"}, "notes_on_the_results": {"notes": ["Relaxing moves the nearest atoms: 8 Si by 0.04 Å inwards; 8 Ni by 0.03 Å outwards.", "A learned potential (PET-OMat) gave DFT its first guess, and found no other low minimum by pushing the atoms around this vacancy."]}, "run_times": {"this_property": ["The learned potential PET-OMat, relaxations of a supercell with a vacancy (59 atoms, 1 defect position): 33 s on 16 vCPUs (AMD EPYC).", "r²SCAN relaxation in a fixed cell, 2 runs (3×3×3 k-mesh, 4 steps): 20 s (60 atoms) and 23 s (59 atoms) on 16 vCPUs (AMD EPYC).", "r²SCAN single point, 5 runs: from 16 s (59 atoms, 3×3×3 k-mesh) to 62 s (59 atoms, 180 k-points) on 16 vCPUs (AMD EPYC), summing to 3.0 min.", "r²SCAN single point (5 atoms, 324 k-points): 7 s on 4 vCPUs (AMD EPYC).", "Together these used 68 vCPU-minutes.", "Its runs, timed or not, include those on the perfect crystal, but not any shared ones behind its element's energy."]}}